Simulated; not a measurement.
{"material": "amorphous SiO₂/largely crystalline HfO₂ with an oxide layer of 75% Ta and 25% Zr", "family": "dipole layers between amorphous silica and largely crystalline hafnia", "design": {"dopant": "Zr", "codopant": "Ta", "share": 75}, "added_cations_1e14_per_cm2": {"Ta": 5.44, "Zr": 1.81}, "method": "Learned potentials made this structure. NEP89 quenched the two films, and PET-MAD relaxed them, and then, with every mass set to 25 u, melted the middle of the stack at 5000 K, held it at 3200 K for 4.5 ps, cooled it to 1400 K in 9 ps and then to 100 K, and relaxed it. r²SCAN at 500 eV (PAW, Γ point, dipole correction) then relaxed it for up to 12 steps, towards 0.12 eV/Å. Atoms tagged 0 stayed where the potentials put them, and those tagged 2 moved as one body. The undoped stacks' and crystalline oxides' values were calculated beforehand in the DFT code, with the same PAW files. A threshold shift is the vacuum step of a blank, which is the same stack with a layer of HfO₂, less this stack's.", "check_against_measurements": "This method missed its check: for six elements, differences between mean shifts were 0.32 V off, where 0.25 was allowed and predicting no change gives 0.44. That supports a large change's direction, and not its size. The other quantities are unchecked. No measured shift was compared for Zr.", "limits": "There is no silicon channel, gate metal or fixed charge, and the layer was put at the interface by hand. The potentials have no explicit long-range electrostatics. PET-MAD's energies favour large dipoles more than r²SCAN's do, so it probably exaggerates differences between layers. The slab's free faces can set its gap. The melt's height is fixed by an assumed volume for each oxide, which the added thickness mostly repeats.", "note": "This is one small glass. Its step scatters from glass to glass by 0.6 to 1.2 V, depending on the layer, so only the mean of many is a prediction. A state's shares are as the DFT code divides it among the atoms, and another division would give other shares.", "zero_of_the_shifts": "The blank only adds HfO₂ to HfO₂, which should shift nothing, yet its vacuum step lies 0.26 ± 0.05 V from that of the stack with no layer, for an unknown cause. So the zero of these shifts is unsure by about that much, and those from the blank were mostly more negative than the measured ones. This layer's mean shift is negative from the blank and positive from the stack with no layer, so the calculation doesn't show which way it moves a threshold.", "threshold_shift_of_all_cells_V": {"mean": -0.092, "standard_error": 0.071, "cells": 126, "mean_from_the_stack_with_no_layer": 0.18}, "r2SCAN": {"vacuum_step_hafnia_less_silica_eV": -1.562, "slab_gap_eV": 3.609, "highest_filled_state_shares": {"O": 0.95, "Si": 0.0, "Hf": 0.04, "Ta": 0.01, "Zr": 0.0}, "lowest_empty_state_shares": {"O": 0.35, "Si": 0.0, "Hf": 0.06, "Ta": 0.5, "Zr": 0.09}, "threshold_shift_V": -0.296, "largest_force_left_eV_per_angstrom": 0.194, "dopants": {"Ta": {"effective_coordination_number": 4.9, "oxygen_bond_angstrom": 1.943, "share_of_its_oxygens_on_Si": 0.08, "share_of_its_oxygens_on_Hf": 0.54}, "Zr": {"effective_coordination_number": 5.16, "oxygen_bond_angstrom": 2.077, "share_of_its_oxygens_on_Si": 0.08, "share_of_its_oxygens_on_Hf": 0.5}}, "Si_O_Si_bridges": 46, "oxygens_on_one_Si": 4, "O_O_bonds": 0}, "structure_from_the_learned_potentials": {"cell_angstrom": [10.5, 10.5, 30.0], "elements": "O O Si O Si O O O O O Si Si O O O O O O O Si O O Si O O O O O Si O O O O Si O Si O Si O O Si O O O Si O O O Si O Si Si Si Si Si O O O O O O O O O Si Si Si Si O Si O Si Hf O O O Hf Hf O O O O O O Hf Hf O O O O O O O O O O O O O O O Hf Hf O O Hf Hf O O Hf Hf O O O Hf O O Hf Hf Hf O Hf O O O O O Hf O O Hf Hf O Hf O O O O Hf Hf O O Hf Hf O Ta O O O Ta Ta Zr O Zr O O O Ta O O O O O O O Ta O O O O Ta", "tags": "000100110111100000111011001101010000010101100100101111111100111110000000112212212121222121111221222222112111122221221122112121122211211112121112111111111111111111111111111", "positions_angstrom": [[3.497, 2.172, 6.416], [4.709, 10.22, 8.743], [0.591, 2.062, 8.778], [7.499, 2.605, 9.42], [2.102, 1.363, 6.426], [1.678, 7.81, 5.318], [0.809, 1.843, 10.382], [2.545, 10.318, 10.168], [9.574, 1.588, 8.434], [8.523, 0.593, 10.705], [6.912, 4.008, 9.889], [9.179, 5.351, 11.645], [5.517, 3.76, 10.686], [1.025, 2.388, 5.76], [9.637, 4.157, 6.509], [4.038, 8.484, 5.97], [7.383, 0.137, 8.385], [5.687, 0.768, 6.576], [4.498, 6.834, 11.011], [4.236, 3.397, 9.777], [10.09, 6.029, 10.478], [10.448, 8.305, 9.051], [3.975, 0.612, 9.922], [7.862, 4.783, 10.894], [1.365, 6.654, 7.698], [8.922, 6.267, 8.129], [8.213, 7.824, 10.338], [2.259, 7.362, 9.902], [2.509, 8.99, 6.076], [8.563, 9.339, 12.591], [2.26, 10.498, 5.55], [2.557, 0.802, 12.517], [4.19, 7.248, 8.346], [8.236, 1.189, 9.253], [9.948, 6.637, 5.783], [6.011, 10.142, 7.717], [7.526, 5.428, 6.089], [3.64, 6.52, 9.687], [5.747, 3.474, 6.49], [4.016, 9.01, 12.697], [4.978, 2.168, 7.03], [8.658, 6.59, 12.603], [8.125, 3.745, 14.192], [4.911, 2.234, 8.673], [9.001, 5.64, 6.637], [6.401, 7.927, 12.352], [5.216, 6.1, 6.45], [1.629, 1.094, 7.974], [9.457, 3.075, 13.581], [0.963, 3.523, 8.137], [4.815, 7.626, 12.406], [9.399, 7.11, 9.453], [4.07, 0.147, 12.653], [1.57, 0.623, 11.218], [7.962, 7.954, 11.971], [3.562, 4.858, 9.434], [1.44, 10.218, 16.924], [0.166, 3.11, 14.713], [6.573, 4.87, 8.543], [2.074, 9.091, 7.628], [0.378, 7.589, 17.602], [4.895, 0.459, 11.261], [0.317, 10.265, 11.773], [6.018, 9.904, 18.767], [9.287, 0.207, 12.07], [6.244, 4.941, 6.936], [4.938, 7.596, 6.978], [1.471, 7.997, 8.624], [6.199, 8.6, 7.25], [1.042, 6.544, 6.099], [1.518, 5.007, 5.816], [0.704, 3.779, 6.535], [9.946, 8.989, 20.559], [8.28, 3.794, 16.928], [6.308, 6.415, 22.867], [9.808, 3.892, 22.677], [6.386, 3.508, 20.59], [8.058, 5.299, 23.159], [8.054, 9.179, 24.613], [8.067, 9.753, 20.943], [6.308, 3.89, 22.675], [7.9, 5.069, 21.048], [2.808, 6.414, 22.869], [9.578, 2.012, 18.939], [4.557, 5.3, 23.159], [1.056, 0.052, 23.145], [8.061, 6.74, 24.679], [6.67, 2.125, 18.824], [9.807, 1.171, 22.859], [2.979, 2.782, 15.194], [1.253, 7.748, 20.434], [9.45, 0.82, 16.635], [4.544, 5.018, 21.056], [4.555, 9.18, 24.617], [4.558, 6.739, 24.682], [1.001, 4.962, 21.018], [6.305, 9.143, 22.663], [4.556, 3.926, 24.628], [9.808, 6.417, 22.857], [4.555, 1.484, 24.674], [9.808, 9.146, 22.661], [6.308, 7.889, 24.25], [4.575, 6.25, 19.34], [4.639, 10.343, 20.966], [2.808, 9.14, 22.663], [8.002, 5.895, 19.167], [9.798, 3.347, 20.564], [1.283, 2.463, 20.234], [6.487, 7.431, 19.149], [1.056, 5.3, 23.158], [9.808, 7.887, 24.244], [1.058, 3.926, 24.63], [1.057, 1.483, 24.676], [10.488, 8.464, 15.306], [2.808, 7.889, 24.25], [2.806, 1.166, 22.858], [9.847, 5.892, 15.129], [4.862, 1.008, 18.982], [9.807, 2.633, 24.257], [6.307, 2.632, 24.255], [2.906, 0.009, 18.977], [0.927, 1.083, 18.699], [8.056, 3.926, 24.631], [0.974, 5.227, 17.182], [2.806, 3.89, 22.674], [4.483, 7.754, 20.733], [2.761, 5.26, 19.177], [4.556, 0.05, 23.143], [1.052, 6.738, 24.679], [6.307, 1.167, 22.861], [7.992, 5.287, 15.51], [2.79, 3.812, 20.608], [8.057, 1.484, 24.678], [2.819, 9.056, 20.507], [1.077, 10.29, 20.975], [6.174, 4.872, 19.086], [3.143, 7.966, 18.623], [1.056, 9.178, 24.616], [0.78, 6.132, 19.194], [8.057, 0.053, 23.144], [8.107, 9.017, 16.803], [6.828, 1.599, 16.143], [6.202, 9.005, 20.527], [2.807, 2.632, 24.253], [9.348, 7.243, 19.81], [8.083, 2.049, 17.449], [5.235, 4.21, 15.32], [9.924, 4.125, 12.39], [4.709, 6.404, 17.199], [1.534, 3.606, 15.912], [9.94, 9.475, 16.798], [4.944, 2.064, 15.451], [10.167, 9.877, 18.76], [6.457, 7.978, 17.047], [4.439, 2.571, 20.255], [8.057, 2.537, 21.02], [9.73, 4.766, 19.131], [0.848, 6.754, 15.926], [4.387, 6.615, 13.608], [7.944, 6.397, 17.237], [4.791, 9.168, 16.516], [2.463, 5.384, 15.28], [1.434, 2.529, 17.418], [9.272, 1.529, 13.05], [2.538, 7.845, 15.847], [3.038, 9.106, 17.134], [3.31, 2.187, 10.287], [4.266, 1.437, 17.172], [4.776, 0.799, 13.939], [6.39, 6.679, 15.306], [4.461, 5.875, 15.361]]}, "structure_after_r2SCAN": {"cell_angstrom": [10.5, 10.5, 30.0], "elements": "O O Si O Si O O O O O Si Si O O O O O O O Si O O Si O O O O O Si O O O O Si O Si O Si O O Si O O O Si O O O Si O Si Si Si Si Si O O O O O O O O O Si Si Si Si O Si O Si Hf O O O Hf Hf O O O O O O Hf Hf O O O O O O O O O O O O O O O Hf Hf O O Hf Hf O O Hf Hf O O O Hf O O Hf Hf Hf O Hf O O O O O Hf O O Hf Hf O Hf O O O O Hf Hf O O Hf Hf O Ta O O O Ta Ta Zr O Zr O O O Ta O O O O O O O Ta O O O O Ta", "tags": "000100110111100000111011001101010000010101100100101111111100111110000000112212212121222121111221222222112111122221221122112121122211211112121112111111111111111111111111111", "positions_angstrom": [[3.497, 2.172, 6.416], [4.709, 10.22, 8.743], [0.591, 2.062, 8.778], [7.498, 2.596, 9.444], [2.102, 1.363, 6.426], [1.678, 7.81, 5.318], [0.82, 1.801, 10.379], [2.513, 10.258, 10.103], [9.574, 1.588, 8.434], [8.484, 0.522, 10.677], [6.898, 4.003, 9.888], [9.203, 5.3, 11.609], [5.505, 3.747, 10.684], [1.025, 2.388, 5.76], [9.637, 4.157, 6.509], [4.038, 8.484, 5.97], [7.383, 0.137, 8.385], [5.687, 0.768, 6.576], [4.518, 6.712, 10.963], [4.231, 3.353, 9.777], [10.108, 5.996, 10.45], [10.448, 8.305, 9.051], [3.953, 0.544, 9.933], [7.854, 4.779, 10.886], [1.365, 6.654, 7.698], [8.922, 6.267, 8.129], [8.213, 7.777, 10.338], [2.263, 7.332, 9.889], [2.509, 8.99, 6.076], [8.537, 9.26, 12.581], [2.26, 10.498, 5.55], [2.5, 0.608, 12.488], [4.19, 7.248, 8.346], [8.236, 1.189, 9.253], [9.948, 6.637, 5.783], [6.011, 10.142, 7.717], [7.526, 5.428, 6.089], [3.626, 6.465, 9.651], [5.747, 3.474, 6.49], [3.937, 8.779, 12.66], [4.978, 2.168, 7.03], [8.687, 6.521, 12.593], [8.173, 3.555, 14.087], [4.911, 2.234, 8.673], [9.001, 5.64, 6.637], [6.392, 7.824, 12.338], [5.216, 6.1, 6.45], [1.629, 1.094, 7.974], [9.524, 2.955, 13.464], [0.963, 3.523, 8.137], [4.819, 7.438, 12.384], [9.411, 7.095, 9.449], [3.989, -0.096, 12.604], [1.526, 0.517, 11.166], [7.953, 7.866, 11.966], [3.544, 4.8, 9.392], [1.415, 9.989, 16.849], [0.248, 2.948, 14.573], [6.573, 4.87, 8.543], [2.074, 9.091, 7.628], [0.335, 7.328, 17.484], [4.85, 0.276, 11.264], [0.275, 10.12, 11.64], [5.954, 9.471, 18.609], [9.272, 0.094, 12.007], [6.244, 4.941, 6.936], [4.938, 7.596, 6.978], [1.471, 7.997, 8.624], [6.199, 8.6, 7.25], [1.042, 6.544, 6.099], [1.518, 5.007, 5.816], [0.704, 3.779, 6.535], [9.934, 8.632, 20.424], [8.28, 3.483, 16.82], [6.284, 5.966, 22.755], [9.784, 3.443, 22.566], [6.338, 3.115, 20.472], [8.034, 4.85, 23.048], [8.029, 8.73, 24.501], [8.041, 9.366, 20.831], [6.284, 3.441, 22.564], [7.94, 4.612, 20.925], [2.783, 5.965, 22.757], [9.497, 1.704, 18.823], [4.533, 4.851, 23.047], [1.032, -0.397, 23.033], [8.036, 6.291, 24.568], [6.578, 1.757, 18.676], [9.782, 0.722, 22.747], [3.018, 2.545, 15.32], [1.276, 7.41, 20.222], [9.407, 0.546, 16.517], [4.537, 4.616, 20.947], [4.531, 8.73, 24.505], [4.533, 6.29, 24.57], [0.97, 4.607, 20.905], [6.28, 8.694, 22.552], [4.531, 3.477, 24.516], [9.783, 5.968, 22.746], [4.531, 1.035, 24.562], [9.784, 8.697, 22.55], [6.284, 7.44, 24.138], [4.588, 5.889, 19.236], [4.654, 9.987, 20.82], [2.783, 8.691, 22.551], [8.002, 5.518, 19.056], [9.716, 3.003, 20.458], [1.224, 2.124, 20.132], [6.516, 7.052, 19.105], [1.032, 4.851, 23.046], [9.784, 7.438, 24.132], [1.034, 3.477, 24.518], [1.032, 1.034, 24.564], [10.517, 8.234, 15.166], [2.783, 7.44, 24.138], [2.782, 0.718, 22.746], [9.958, 5.641, 15.067], [4.828, 0.605, 18.908], [9.783, 2.184, 24.145], [6.283, 2.183, 24.144], [2.826, -0.196, 18.953], [0.878, 0.804, 18.552], [8.032, 3.476, 24.52], [1.05, 5.018, 17.104], [2.781, 3.441, 22.562], [4.453, 7.382, 20.624], [2.759, 4.958, 19.095], [4.531, -0.398, 23.032], [1.028, 6.29, 24.568], [6.282, 0.718, 22.749], [8.094, 5.057, 15.429], [2.742, 3.467, 20.493], [8.033, 1.035, 24.566], [2.791, 8.724, 20.361], [1.053, 9.878, 20.914], [6.172, 4.5, 18.985], [3.288, 7.876, 18.434], [1.032, 8.729, 24.504], [0.742, 5.784, 19.07], [8.033, -0.396, 23.032], [8.152, 8.695, 16.727], [6.767, 1.299, 16.049], [6.187, 8.609, 20.417], [2.783, 2.184, 24.142], [9.358, 6.857, 19.726], [8.068, 1.743, 17.337], [5.257, 3.858, 15.227], [9.954, 4.041, 12.293], [4.769, 6.04, 17.132], [1.528, 3.444, 15.862], [9.969, 9.2, 16.682], [4.902, 1.705, 15.407], [10.129, 9.593, 18.669], [6.475, 7.705, 16.994], [4.369, 2.216, 20.081], [7.992, 2.118, 20.882], [9.724, 4.398, 18.983], [0.947, 6.602, 15.828], [4.448, 6.372, 13.544], [7.978, 6.093, 17.171], [4.912, 8.67, 16.207], [2.549, 5.186, 15.232], [1.329, 2.326, 17.338], [9.341, 1.413, 12.964], [2.53, 7.784, 15.776], [3.205, 9.078, 16.982], [3.354, 2.119, 10.331], [4.161, 0.576, 16.974], [4.72, 0.527, 13.893], [6.466, 6.338, 15.207], [4.58, 5.559, 15.276]]}, "run_times": ["melt and quench of 2 cells with the learned potential PET-MAD, 64 runs (171 atoms): 2,105 to 7,622 s each on 4 vCPUs (AMD EPYC, Intel Xeon).", "r²SCAN relaxation, 127 runs (171 atoms): 131 to 678 s each on 16 vCPUs (AMD EPYC, Intel Xeon).", "HSE06 single point, 4 runs (171 atoms): 549 to 724 s each on 16 vCPUs (AMD EPYC)."]}